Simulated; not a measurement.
{"formula": "Mg3Ag7Ga2", "space_group": "I4/mmm", "property": "relaxed structure and formation energy", "method": {"name": "r²SCAN", "program": "dft", "known_error": "On alloys and other crystals with few anions or none in our tests, it missed measured formation enthalpies by 0.05 eV per atom and volumes by 1.5% on average. Its competing phases and elements may have used any of our builds. Put on one zero, their energies agreed within 0.13 meV per atom in nine of ten, but about one magnetic run in fifty ended in another state."}, "notes": ["DFT took every step of the relaxation. No distortion of lower symmetry was looked for, except any that an order of spins or orbitals brings, so the crystal may be unstable against one.", "The hull is built from a list of measured and predicted phases of these elements, in the same method. Most of those were relaxed by a learned potential and then loosely by DFT, which in a few left the potential's cell as it was.", "In our tests the cohesive energies of 22 transition metals missed by 0.4 eV per atom on average, and a compound carries its elements' errors in proportion.", "The states at the Fermi level are averaged over about 0.1 eV.", "A label such as Mg1 counts that element's sites, in the structure's order.", "The formation energy is relative to hcp Mg, fcc Ag and α-Ga."], "structure": {"cell": {"a": 4.209, "c": 23.417}, "sites": [["Mg", "2a", 0, 0, 0], ["Mg", "4e", 0, 0, 0.1677], ["Ag", "2b", 0, 0, 0.5], ["Ag", "4d", 0, 0.5, 0.25], ["Ag", "8g", 0, 0.5, 0.0859], ["Ga", "4e", 0, 0, 0.3317]], "relaxed_in": "r²SCAN", "before_relaxation": {"source": "a calculated one from the Alexandria database", "space_group": "I4/mmm", "cell": {"a": 4.489, "c": 21.182}, "sites": [["Mg", "2a", 0, 0, 0], ["Mg", "4e", 0, 0, 0.1683], ["Ag", "2b", 0, 0, 0.5], ["Ag", "4d", 0, 0.5, 0.25], ["Ag", "8g", 0, 0.5, 0.087], ["Ga", "4e", 0, 0, 0.3324]]}}, "values": {"formation_energy_eV_per_atom": -0.114, "energy_above_hull_meV_per_atom": 14, "cohesive_energy_eV_per_atom": 2.69, "band_gap_eV": 0.0, "states_at_fermi_level_per_eV_per_atom": 0.27, "unenhanced_sommerfeld_coefficient_mJ_per_K2_per_mol_of_atoms": 0.64, "density_g_per_cm3": 7.75, "volume_Å3_per_atom": 17.28, "magnetic_order": "none", "dimensions_of_bonding": 3, "is_polar": false, "nearest_neighbours_Å": {"Ag–Ga": 2.84, "Mg–Ag": 2.85, "Ag–Ag": 2.91}, "neighbours": {"Mg1": "12 Ag (8 at 2.91 and 4 at 2.98 Å) [cuboctahedron]", "Mg2": "8 Ag at 2.85 Å and 4 Ga at 2.98 Å [cuboctahedron]", "Ag1": "8 Ag at 2.91 Å and 4 Mg at 2.98 Å [cuboctahedron]", "Ag2": "4 Ga at 2.84 Å, 4 Mg at 2.85 Å and 4 Ag at 2.98 Å [cuboctahedron]", "Ag3": "4 Mg (2 at 2.85 and 2 at 2.91 Å), 2 Ga at 2.85 Å and 6 Ag (2 at 2.91 and 4 at 2.98 Å) [cuboctahedron]", "Ga": "8 Ag (4 at 2.84 and 4 at 2.85 Å) and 4 Mg at 2.98 Å [cuboctahedron]"}, "shortest_distances_of_other_pairs_Å": {"Mg–Mg": 3.93}, "lowest_mixture_of_other_formulas": [{"formula": "MgAg3", "space_group": "Cmcm", "share_of_atoms": 0.745, "formation_energy_eV_per_atom": -0.13, "structure_is_by_analogy": true}, {"formula": "Mg2Ga5", "space_group": "I4/mmm", "share_of_atoms": 0.223, "formation_energy_eV_per_atom": -0.137, "structure_is_from": "the Materials Project"}, {"formula": "Ag7Ga2", "space_group": "P-62m", "share_of_atoms": 0.032, "formation_energy_eV_per_atom": -0.014, "structure_is_by_analogy": true}], "energy_above_that_mixture_meV_per_atom": 14}, "notes_on_the_results": {"notes": ["Another structure of this formula, one built by analogy with a form of Mg₃Ag₇Al₂, in space group I4/mmm too but with its atoms arranged differently, lies 8 meV per atom below the crystal. That structure has a formation energy of −0.122 eV per atom and 17.2 Å³ per atom, and is listed with 12 atoms in its primitive cell. On its own mesh of k-points, that structure's gap is zero in r²SCAN.", "No lower state came from starting with parallel spins."]}, "run_times": {"relaxation_and_ground_state": ["The learned potential PET-MAD, first guess at the structure, which DFT may not use (12 atoms): 13 s on 4 vCPUs (Intel Xeon).", "r²SCAN single point, 13 runs (12 atoms): from 9 s (144 k-points, light settings) to 23 s (144 k-points, spin-polarised, light settings) on 4 vCPUs (AMD EPYC), summing to 3.1 min.", "r²SCAN single point, 4 runs (24 atoms, spin-polarised, light settings): from 12 s (72 k-points) to 27 s (100 k-points) on 16 vCPUs (AMD EPYC), summing to 69 s.", "r²SCAN relaxation, 5 runs (12 atoms): from 9 s (243 k-points, 2 steps) to 28 s (576 k-points, 12 steps) on 16 vCPUs (AMD EPYC), summing to 86 s.", "r²SCAN relaxation (12 atoms, 72 k-points, 5 steps): 14 s on 4 vCPUs (AMD EPYC).", "r²SCAN single point with band energies (12 atoms, 256 k-points, bands at 106 k-points): 14 s on 16 vCPUs (AMD EPYC).", "Together these used 59 vCPU-minutes."]}}